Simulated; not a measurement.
{"formula": "MgAl2O4", "space_group": "Fd-3m", "property": "the electronic and static permittivities, Born charges and optical vibrations at Γ", "method": {"name": "the dielectric response, starting from the crystal as relaxed in PBE0", "program": "our DFT code", "run_in": "PBE0", "as_run": ["Our DFT code calculated the response to a field and the vibrations at Γ by perturbation theory in PBE0, for the relaxed crystal."], "by_quantity": ["birefringence: PBE0, of the electrons alone, at long wavelengths; in size", "refractive index: PBE0, of the electrons alone, at long wavelengths"], "in_general": "Perturbation theory gives the electronic permittivity and, except in most magnets, the Born charges. Where it can't take the ground state's functional, another stands in. Harmonic vibrations give the ions' part. Against measurements, r²SCAN's electronic permittivity was typically 5% off (HSE06's 2%), at worst 31% high or 66% low, and the top frequency 3%. Across 120 crystals, r²SCAN's static permittivity was typically 4% off below 20, and 21% above. Our DFT code gives the electrons' response and force constants. A repeat uses VASP. Our own scripts take slopes where runs give only forces or Berry phases, impose symmetry and sum rules, find the modes, and apply Gonze and Lee's formulas."}, "notes": ["Our DFT code calculated the response to a field and the vibrations at Γ by perturbation theory in PBE0, for the relaxed crystal."], "structure": {"origin_choice": 2, "cell": {"a": 8.077}, "sites": [["Mg", "8a", 0.125, 0.125, 0.125], ["Al", "16d", 0.5, 0.5, 0.5], ["O", "32e", 0.2636, 0.2636, 0.2636]], "relaxed_in": "PBE0", "starting_structure": "a measured one from the Crystallography Open Database"}, "values": {"electronic_permittivity": 2.86, "static_permittivity": 8.0, "refractive_index": 1.691, "birefringence": 0, "lowest_optical_vibration_at_Γ_in_cm⁻¹": 267, "highest_vibration_at_Γ_without_the_longitudinal_shift_in_cm⁻¹": 774, "highest_vibration_at_Γ_with_the_longitudinal_shift_in_cm⁻¹": 861}, "notes_on_the_results": {"notes": ["Electronic permittivity ε∞, with the ions held: 2.86. Well below the gap and above the vibrations, the mean gives a refractive index of 1.691.", "Born charges in e, as means over directions: Mg +2.04, Al +2.81 (principal values +2.52, +2.52 and +3.37), O −1.91.", "Static permittivity, with the ions free and the cell held: 7.98. Of the 5.12 that the ions add to the mean, 4.23 comes from the vibration at 475 cm⁻¹ (kinetic energy 52% Al and 43% O) and 0.58 from that at 677 cm⁻¹ (59% O and 39% Al). The lowest vibration that adds 0.1 or more is at 309 cm⁻¹ (51% Mg, 27% Al and 22% O), and adds 0.28. The polar vibrations' mean frequency, weighted by what each adds and taken over inverse squares, is 471 cm⁻¹.", "Optical vibrations at Γ, without the longitudinal shift, in cm⁻¹: 267 (×3), 309* (×3), 315 (×3), 344 (×3), 395 (×2), 408 (×2), 459 (×3), 475* (×3), 561 (×3), 583* (×3), 607 (×2), 662, 673 (×3), 677* (×3), 758, 774. Those marked * are infrared-active. The lowest one's kinetic energy is 81% Al and 19% O, and the highest one's 100% O. With the field that a long polar wave brings, the highest frequency in any direction is 861 cm⁻¹, and that vibration's kinetic energy is 56% O and 37% Al."]}, "run_times": {"this_calculation": ["Our DFT code, PBE0 DFPT Γ-point phonons with their ground state (14 atoms, 4×4×4 k-mesh): 2.1 min on 16 vCPUs (Intel Xeon).", "Our DFT code, PBE0 single point (14 atoms, 3×3×3 k-mesh): 5 s on 16 vCPUs (Intel Xeon).", "Our DFT code, PBE0 DFPT permittivity and Born charges with their ground state (14 atoms, 3×3×3 k-mesh): 16 s on 16 vCPUs (Intel Xeon).", "Together these used 39 vCPU-minutes."]}}